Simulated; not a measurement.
{"formula": "RbSmHgTe3", "space_group": "Cmcm", "property": "electric field gradients and quadrupole couplings", "method": {"name": "r²SCAN+rVV10", "program": "our DFT code", "known_error": "These runs use's own PAW data, which differ from the ground state's."}, "notes": ["The gradients are for atoms at rest. Vzz is the tensor's principal value of largest size. A coupling is the size of eQVzz/h, for the isotope's tabulated quadrupole moment Q (Stone, IAEA, INDC(NDS)-0833, 2021). A site's number counts its element's sites in the structure's order.", "Spin–orbit coupling is left out, which can move the gradients at and beside Hg and Te. In our tests it moved some heavy elements' by next to nothing, and Bi's in Bi₂Se₃ by over half.", "We haven't compared a gradient at Hg with measurement, so the known error doesn't cover it.", "Any hyperfine field from the 4f moments of Sm is left out.", "The remaining notes are on the crystal's structure and ground state.", "Sm is calculated as trivalent, with its 4f electrons held in the core, so their moment and levels are left out. Its PAW file is pslibrary's, regenerated with an added f projector that was set by agreement with VASP.", "Sm's empty 4f level may really lie below the conduction band, and narrow the gap.", "The gap in r²SCAN+rVV10 is typically 20 to 30% too narrow, by our tests.", "With spin–orbit coupling a gap in r²SCAN+rVV10 is usually too narrow, so it needn't be nearer the real one than the gap without.", "The ground state's values with spin–orbit coupling are our DFT code's without it, plus the changes that VASP finds in r²SCAN, since our DFT code can't add it with our PAW files that hold 4f electrons in the core."], "caution": "The crystal's structure or ground state is in some doubt; see the notes after the results.", "structure": {"cell": {"a": 4.513, "b": 15.967, "c": 11.821}, "sites": [["Rb", "4c", 0, 0.2466, 0.25], ["Sm", "4a", 0, 0, 0], ["Hg", "4c", 0, 0.5413, 0.25], ["Te", "4c", 0, 0.9272, 0.25], ["Te", "8f", 0, 0.3665, 0.5491]], "relaxed_in": "r²SCAN+rVV10", "starting_structure": "a calculated one from the Open Quantum Materials Database"}, "values": {"sites": {"Rb": {"Vzz_1e21_V_per_m2": -0.4, "asymmetry": 0.43, "isotope": "87Rb", "quadrupole_coupling_size_MHz": 1.29, "highest_NQR_line_MHz": 0.662}, "Sm": {"Vzz_1e21_V_per_m2": null}, "Hg": {"Vzz_1e21_V_per_m2": -12.5, "asymmetry": 0.62, "Vzz_axis": "along c", "isotope": "201Hg", "quadrupole_coupling_size_MHz": 117, "highest_NQR_line_MHz": 62.2}, "Te1": {"Vzz_1e21_V_per_m2": -21.1, "asymmetry": 0.73}, "Te2": {"Vzz_1e21_V_per_m2": 37.9, "asymmetry": 0.05}}}, "ground_state": {"method": "r²SCAN+rVV10", "program": "our DFT code", "energy_above_hull_meV_per_atom": 0, "magnetic_order_without_4f_moments": "none"}, "notes_on_the_results": {"notes": ["In 10²¹ V/m², Vzz comes out as +7.13 (asymmetry 0.28) at Sm. That isn't given as a value, since the 4f electrons are frozen as a round shell, which leaves out their own gradient.", "The remaining notes are on the crystal's structure and ground state.", "The ground state's band edges weren't searched for again with spin–orbit coupling, so its gap with that may be too wide."]}, "run_times": {"this_property": ["Our DFT code, r²SCAN+rVV10 single point with electric field gradients (12 atoms, 120 k-points): 46 s on 4 vCPUs (Intel Xeon)."]}}